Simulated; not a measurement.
{"formula": "Ca3In2Si3O12", "space_group": "Ia-3d", "property": "band gap", "method": {"name": "HSE06, without phonons or spin–orbit coupling, but for the values that name the coupling", "program": "dft"}, "values": {"band_gap_eV": 5.66, "gap_type": "direct", "valence_top_at": "Γ", "conduction_bottom_at": "Γ", "least_direct_gap_eV": 5.66, "band_gap_with_spin_orbit_eV": 5.65}, "structure": {"cell": {"a": 12.331}, "sites": [["Ca", "24c", 0.125, 0, 0.25], ["In", "16a", 0, 0, 0], ["Si", "24d", 0.375, 0, 0.25], ["O", "96h", 0.0404, 0.0528, 0.6611]], "relaxed_in": "r²SCAN", "starting_structure": "a calculated one from the Materials Project"}, "ground_state": {"method": "r²SCAN", "program": "dft", "energy_above_hull_meV_per_atom": 0, "band_gap_eV": 4.57, "magnetic_order": "none"}, "notes_on_the_results": {"notes": ["The valence bands are as high at P, to within 0.01 eV.", "The gap with spin–orbit coupling is HSE06's, less the 0.01 eV that the coupling takes from the gap in r²SCAN on this structure."], "on_the_method": {"known_error": "In our tests on crystals other than halides to which it gave 4 to 6 eV, HSE06 missed 14 measured band gaps by 0.4 eV on average, nearly always too narrow, and 28 edges of absorption by as much, either way."}}, "run_times": {"this_property": ["HSE06 single point with band energies (80 atoms, 2×2×2 k-mesh, bands at 1 k-point): 86 s on 32 vCPUs (AMD EPYC).", "r²SCAN+SOC single point with band energies (80 atoms, 3×3×3 k-mesh, with a search for the band edges over many further k-points): 73 s on 16 vCPUs (AMD EPYC).", "Together these used 65 vCPU-minutes.", "Of these, the runs added for a study of the band edges with spin–orbit coupling (methods run: r²SCAN+SOC) used 19 vCPU-minutes.", "A calculation may also rest on runs that weren't added for it."]}}